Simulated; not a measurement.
{"fragment": "HCO", "formula": "CHO", "covered_by": "CH3*, 6 in the cell, or 5.9 a nm²", "face": "Ru(0001)", "about": "Part of a network of reactions for the thermal atomic layer deposition of Ru on itself. The slab was cut from the crystal at rev-vdW-DF2's lattice (a = 2.711, c = 4.276 Å), and is 6.4 Å thick, with its lowest 50% of atoms held. In rev-vdW-DF2's tests of this slab with Cl, CO and an adatom, a finer k-mesh than the energies' moved an energy of adsorption by up to 0.01 eV (0.5%), a wider cell (where the site was the same) by 0.01 eV (0.6%), and more held layers by 0.07 eV (3.3%), where the percentages are of those energies' mean size.", "method": "Plane-wave PAW DFT in our DFT code. rev-vdW-DF2 made the structures and vibrations, from starts that learned potentials proposed, and r²SCAN+rVV10, optB88-vdW and RPBE are single points on those structures. optB88-vdW is close kin to rev-vdW-DF2, so their agreement shows little. RPBE has no dispersion, so it binds large fragments too weakly, to the slab and to each other. A star marks what is adsorbed. Energies are electronic, with no zero-point energy unless they say so. PET-MAD ran with D3 dispersion. The slab is Ru64, with its lowest 32 atoms held, in a cell of 1.02 nm² by 22.5 Å, with a dipole correction. Its k-mesh is 2×2 shifted for structures and 3×3 shifted for energies, which are extrapolated from a Gaussian smearing of 0.2 eV. Each energy had a search for lower electronic states. rev-vdW-DF2's also tested for a magnet, and the other methods have spin only where it found one. In a bond or a structure the slab's atoms are marked (s) and the layer's (l), and z is from the slab's highest atom under the layer alone. Atoms count as bonded within 1.22 times the sum of their covalent radii plus 0.1 Å, and hollows of different stacking aren't told apart. Wavenumbers are with the slab held still, so by the reduced mass the stretch of a bond to one of its atoms is too low, by up to about half where that atom is much the lighter. The layer is held still too, so the stretch of a heavy atom's bond to one of its light atoms can be several times too low. The layer's copies are spectators, and whatever the equation names is added to them. Every structure has that same count, which stay whole on the slab but are arranged anew, and its energy is taken against the layer alone, as its own search arranged it, which needn't be the lowest way. What is added can squeeze the spectators into the rest of a small cell, which can cost more than on a wide face at this coverage. Only a metal atom that is added, bare or in a complex, may bond to spectators, and not if one of its ligands is their like. Any other bond to one counts as another species, and so as another step. Whether such a layer would form, or last at a process's temperature, isn't tested here.", "the_layer_alone_in_rev-vdW-DF2": {"copies_by_their_bonds": {"C to 3 Ru": 4, "C to 2 Ru": 2}}, "known_errors": ["Against 9 binding energies of H, O and small molecules on Ru, Rh and Ir, derived from measurements, the mean absolute error was 0.33 eV (29% of the mean size) in rev-vdW-DF2, 0.49 (43%) in r²SCAN+rVV10, 0.33 (29%) in optB88-vdW and 0.29 (25%) in RPBE. In rev-vdW-DF2, all of them were too strong. RPBE's error is mostly that of NH₃ and two alkanes, which it binds too weakly or not at all. In rev-vdW-DF2, 7 differences between them of over 0.2 eV (0.61 on average) were 25% off, and 100% had the right sign. So rev-vdW-DF2 missed our pass mark (0.2 eV and 25%, with differences under 50% off and 85% right in sign). Trends between faces are barely tested. No measured case had a halogen, a precursor or a large ligand, or was on Mo or a compound.", "That check is of clean faces. Among spectators only two values were checked, water's binding among O on Ru and CO's barrier to burning among O on Rh (with 0.44 of a layer, against the measured 0.5), and the mean absolute error was 0.18 eV (20% of the mean size) in rev-vdW-DF2, 0.33 (37%) in r²SCAN+rVV10, 0.18 (21%) in optB88-vdW and 0.27 (30%) in RPBE. These are too few for a pass.", "A lower arrangement may exist. A fragment that is no step's reactant has seldom had such a start.", "Of 161 random states and tops on covered faces, a search twice as long from another seed found one lower by over 0.1 eV for 29 (18%), by 1.12 eV at most, and only a higher one for 25. It found one for 1 of the 2 that had none.", "In 14 random cases with no spin in the narrower cells, VASP's r²SCAN+rVV10 gave the saddles' heights over their two ends within 0.008 eV of this program's on average (1.0% of their mean size), and 0.04 eV at worst."], "search": "The learned potential PET-MAD relaxed 72 starts, and then 32 changes to the lowest. Some were set aside, as it broke up (14 starts); a spectator broke up (2 starts); a spectator rose out of contact with the slab (1 start). Another learned potential relaxed the lowest again. DFT relaxed 5 of the proposed structures.", "reaction": "CH4(g) + H2O(g) → HCO* + 2.5 H2(g)", "its_energy_eV": {"covered": {"rev-vdW-DF2": 1.2, "r²SCAN+rVV10": 1.39, "optB88-vdW": 1.0, "RPBE": 1.85, "range": "0.85 eV, 63% of their mean size (0.39 eV without RPBE)", "signs": "agree"}, "clean": {"rev-vdW-DF2": 1.14, "r²SCAN+rVV10": 1.23, "optB88-vdW": 1.13, "RPBE": 1.88}}, "rise_from_the_clean_face_eV": {"rev-vdW-DF2": 0.06, "r²SCAN+rVV10": 0.16, "optB88-vdW": -0.13, "RPBE": -0.03, "range": "0.29 eV, of values near zero (0.29 eV without RPBE)", "signs": "differ"}, "in_rev-vdW-DF2": {"bonded": "C to 1 Ru; O to 1 Ru", "bonded_on_the_clean_face": "C to 2 Ru; O to 2 Ru", "bonds_to_the_slab_Å": {"C1–Ru(s)": [1.98], "O3–Ru(s)": [2.17]}, "own_bonds_Å": {"C1–H2": 1.12, "C1–O3": 1.27}, "bader_charge_e": -0.49, "bader_charges_e": {"C1": 0.56, "H2": 0.03, "O3": -1.07}, "work_function_eV": {"the_layer_alone": 3.84, "with_it": 4.17}, "wavenumbers_cm-1": "120 202 212 358 535 755 1222 1337 2782", "to_the_nearest_spectators_Å": ["O3–H(l) 2.26", "O3–H(l) 2.45", "C1–H(l) 2.80"], "structure_Å": "C1 0.00 0.00 1.86; H2 -0.40 0.47 2.79; O3 0.70 -1.04 2.05; Ru(s) -0.28 0.72 0.04; Ru(s) 1.09 -1.58 -0.01; H(l) 0.00 -3.13 2.56; H(l) 2.93 -1.93 2.54; H(l) 2.47 1.30 2.11"}, "doubts": ["Some of these results are doubtful; see the notes after them."], "notes_on_the_results": {"doubts": ["In rev-vdW-DF2 2 of 5 starts of HCO* didn't stay as they were. The lowest of those became CO* + H*, 0.80 eV below the given state, which may be short-lived.", "In rev-vdW-DF2 2 of 5 starts of HCO* on the clean face didn't stay as they were. The lowest of those became CO* + H*, 1.00 eV below the given state, which may be short-lived."]}, "run_times": ["a search for a fragment's layers with the learned potential PET-MAD (120 atoms): 2,572 s on 16 vCPUs (AMD EPYC).", "anneals by molecular dynamics, and relaxations with a learned potential, and not DFT (88 atoms): 100 s on one shared H100.", "relaxations with a learned potential, and not DFT, 2 runs (88 to 91 atoms): 2 to 3 s each on one shared H100.", "rev-vdW-DF2 relaxation of a slab in our DFT code, 9 runs (88 to 91 atoms): 51 to 173 s each on 16 vCPUs (AMD EPYC).", "rev-vdW-DF2 single point on a slab in our DFT code, with a search for lower electronic states, 3 runs (88 to 91 atoms): 33 to 362 s each on 16 vCPUs (AMD EPYC, Intel Xeon).", "a search for a fragment's poses with the learned potential PET-MAD (67 atoms): 106 s on 16 vCPUs (AMD EPYC).", "a search for a fragment's poses among spectators with the learned potential PET-MAD (91 atoms): 455 s on 16 vCPUs (AMD EPYC).", "r²SCAN+rVV10 single point on a slab in our DFT code, with a search for lower electronic states, 2 runs (88 to 91 atoms): 124 to 194 s each on 16 vCPUs (AMD EPYC).", "optB88-vdW single point on a slab in our DFT code, with a search for lower electronic states, 2 runs (88 to 91 atoms): 43 to 116 s each on 16 vCPUs (AMD EPYC, Intel Xeon).", "RPBE single point on a slab in our DFT code, with a search for lower electronic states, 2 runs (88 to 91 atoms): 45 to 82 s each on 16 vCPUs (AMD EPYC, Intel Xeon).", "rev-vdW-DF2 force constants of an adsorbate by finite differences in our DFT code (91 atoms): 330 s on 16 vCPUs (Intel Xeon)."]}